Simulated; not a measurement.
{"material": "amorphous NbTbO₄ on GaN", "family": "amorphous insulators on GaN and silicon carbide", "design": {"channel": "GaN", "host": "Nb", "guest": "Tb", "share": 0.5, "nitrogen": 0}, "what": "one periodic stack of amorphous NbTbO₄ and GaN(0001), with two interfaces", "formula": "Ga120Nb17Tb17H18N120O77", "method": "Quenched from the melt with the learned potential PET-MAD, and partly relaxed in r²SCAN (our DFT code) with the channel's inner planes held. The barriers use this stack's line-up, HSE06 edges for the channel, and dielectric-dependent PBE0 edges for the vibrating glass. The channel is two mirrored halves, whose backs are capped with hydrogen and face each other across a gap.", "check_against_measurements": {"summary": "Barriers for holes were compared with 18 photoemission values from three groups, mostly of simple oxides on GaN. A change of insulator within one group's values was 0.63 eV off, against 1.03 eV for predicting no change, but among the metal oxides alone it was hardly better than predicting no change. Barriers for electrons failed the same check (1.6 eV off, no better than no change), and oxynitrides, the interface's own dipole and the other properties are unchecked.", "properties": {"barrier for holes": {"bar": "missed, with an error in a change of 0.63 eV, where 0.5 was allowed and predicting no change gives 1.03", "least_change_taken_as_resolved": "0.65 eV"}}, "failed": {"barrier for electrons": "an error in a change of 1.63 eV, against a bar of 0.50 and 1.60 for predicting no change"}}, "known_limit": "Against 12 measured cases on GaN and SiC, ten of this method's conduction edges were within about 0.8 eV, as often high as low. MgO's was about 3 eV too low, and that of an oxide of Al and Ti 1.5 eV too high. So a change in the barrier for electrons between insulators was no better than predicting none. Where our DFT code holds a lanthanide's 4f shell in the core, it uses pslibrary's PAW files with an added f projector. That projector was set by agreement with VASP, so a repeat in VASP isn't wholly independent.", "caveats": ["The learned potential treated Tb as Y. DFT has Tb with its 4f shell in the core, so the edges leave out any 4f levels.", "By our own rule, a cell is partly crystallised if its cations' strongest Bragg peak is over half a perfect crystal's. Glassy ones have 0.15 to 0.4 of it, and some lie between.", "The hybrid's gaps of these glasses can miss those of real films by about 2 eV either way. Silica's is 9.9 eV against a measured 8.9 (Afanas'ev and Stesmans, 2000), and MgO's barriers on GaN are 2.3 eV for holes and 0.1 for electrons, against a measured 1.2 and 2.8 (Supardan and colleagues, 2019)."], "quench_ps": 13.8, "partly_crystallised": false, "strongest_bragg_peak_of_the_cations": 0.414, "barriers_ev": {"electrons": 1.019, "holes": 1.229}, "r2scan_gap_at_one_k_point_ev": 2.414, "largest_force_left_ev_angstrom": 0.126, "structure_from_learned_potential": {"lattice_angstrom": [[9.567, 5.524, 0.0], [-9.567, 5.524, 0.0], [0.0, 0.0, 46.79]], "sites_fractional": [["Ga", 0.9978, 0.5065, 0.5982], ["Ga", 0.1655, 0.8352, 0.5989], ["Ga", 0.9946, 0.9991, 0.6024], ["Ga", 0.1692, 0.3369, 0.6], ["Ga", 0.3305, 0.6671, 0.602], ["Ga", 0.3315, 0.1671, 0.5996], ["Ga", 0.5027, 0.5017, 0.6015], ["Ga", 0.6601, 0.8301, 0.5985], ["Ga", 0.497, 0.9982, 0.5991], ["Ga", 0.6645, 0.3301, 0.5991], ["Ga", 0.8319, 0.668, 0.5966], ["Ga", 0.8328, 0.1694, 0.5977], ["N", 0.1671, 0.6685, 0.5859], ["N", 0.3327, 0.0021, 0.5856], ["N", 0.1628, 0.1657, 0.5877], ["N", 0.336, 0.5029, 0.5872], ["N", 0.4941, 0.832, 0.5858], ["N", 0.4985, 0.3341, 0.5864], ["N", 0.6637, 0.6665, 0.5851], ["N", 0.8306, 0.9999, 0.5865], ["N", 0.6641, 0.1644, 0.5856], ["N", 0.8284, 0.497, 0.5849], ["N", 0.9999, 0.8382, 0.5856], ["N", 0.001, 0.3373, 0.5859], ["Ga", 0.1676, 0.6671, 0.5443], ["Ga", 0.3334, 0.0004, 0.5441], ["Ga", 0.1657, 0.166, 0.545], ["Ga", 0.3343, 0.5011, 0.545], ["Ga", 0.4986, 0.8328, 0.5442], ["Ga", 0.4998, 0.334, 0.5445], ["Ga", 0.6655, 0.6662, 0.5438], ["Ga", 0.8335, 0.9995, 0.5444], ["Ga", 0.666, 0.1662, 0.5438], ["Ga", 0.8327, 0.4991, 0.5436], ["Ga", 0.0006, 0.8349, 0.5441], ["Ga", 0.0007, 0.3342, 0.5441], ["N", 0.0, 0.5, 0.5305], ["N", 0.1667, 0.8333, 0.5305], ["N", 0.0, 0.0, 0.5305], ["N", 0.1667, 0.3333, 0.5305], ["N", 0.3333, 0.6667, 0.5305], ["N", 0.3333, 0.1667, 0.5305], ["N", 0.5, 0.5, 0.5305], ["N", 0.6667, 0.8333, 0.5305], ["N", 0.5, 0.0, 0.5305], ["N", 0.6667, 0.3333, 0.5305], ["N", 0.8333, 0.6667, 0.5305], ["N", 0.8333, 0.1667, 0.5305], ["Ga", 0.0, 0.5, 0.4886], ["Ga", 0.1667, 0.8333, 0.4886], ["Ga", 0.0, 0.0, 0.4886], ["Ga", 0.1667, 0.3333, 0.4886], ["Ga", 0.3333, 0.6667, 0.4886], ["Ga", 0.3333, 0.1667, 0.4886], ["Ga", 0.5, 0.5, 0.4886], ["Ga", 0.6667, 0.8333, 0.4886], ["Ga", 0.5, 0.0, 0.4886], ["Ga", 0.6667, 0.3333, 0.4886], ["Ga", 0.8333, 0.6667, 0.4886], ["Ga", 0.8333, 0.1667, 0.4886], ["N", 0.1667, 0.6667, 0.475], ["N", 0.3333, 1.0, 0.475], ["N", 0.1667, 0.1667, 0.475], ["N", 0.3333, 0.5, 0.475], ["N", 0.5, 0.8333, 0.475], ["N", 0.5, 0.3333, 0.475], ["N", 0.6667, 0.6667, 0.475], ["N", 0.8333, 1.0, 0.475], ["N", 0.6667, 0.1667, 0.475], ["N", 0.8333, 0.5, 0.475], ["N", 0.0, 0.8333, 0.475], ["N", 1.0, 0.3333, 0.475], ["Ga", 0.1667, 0.6667, 0.4331], ["Ga", 0.3333, 1.0, 0.4331], ["Ga", 0.1667, 0.1667, 0.4331], ["Ga", 0.3333, 0.5, 0.4331], ["Ga", 0.5, 0.8333, 0.4331], ["Ga", 0.5, 0.3333, 0.4331], ["Ga", 0.6667, 0.6667, 0.4331], ["Ga", 0.8333, 1.0, 0.4331], ["Ga", 0.6667, 0.1667, 0.4331], ["Ga", 0.8333, 0.5, 0.4331], ["Ga", 0.0, 0.8333, 0.4331], ["Ga", 1.0, 0.3333, 0.4331], ["N", 0.0, 0.5, 0.4195], ["N", 0.1667, 0.8333, 0.4195], ["N", 0.0, 0.0, 0.4195], ["N", 0.1667, 0.3333, 0.4195], ["N", 0.3333, 0.6667, 0.4195], ["N", 0.3333, 0.1667, 0.4195], ["N", 0.5, 0.5, 0.4195], ["N", 0.6667, 0.8333, 0.4195], ["N", 0.5, 0.0, 0.4195], ["N", 0.6667, 0.3333, 0.4195], ["N", 0.8333, 0.6667, 0.4195], ["N", 0.8333, 0.1667, 0.4195], ["Ga", 0.0, 0.5, 0.3776], ["Ga", 0.1667, 0.8333, 0.3776], ["Ga", 0.0, 0.0, 0.3776], ["Ga", 0.1667, 0.3333, 0.3776], ["Ga", 0.3333, 0.6667, 0.3776], ["Ga", 0.3333, 0.1667, 0.3776], ["Ga", 0.5, 0.5, 0.3776], ["Ga", 0.6667, 0.8333, 0.3776], ["Ga", 0.5, 0.0, 0.3776], ["Ga", 0.6667, 0.3333, 0.3776], ["Ga", 0.8333, 0.6667, 0.3776], ["Ga", 0.8333, 0.1667, 0.3776], ["N", 0.1667, 0.6667, 0.3639], ["N", 0.3333, 1.0, 0.3639], ["N", 0.1667, 0.1667, 0.3639], ["N", 0.3333, 0.5, 0.3639], ["N", 0.5, 0.8333, 0.3639], ["N", 0.5, 0.3333, 0.3639], ["N", 0.6667, 0.6667, 0.3639], ["N", 0.8333, 1.0, 0.3639], ["N", 0.6667, 0.1667, 0.3639], ["N", 0.8333, 0.5, 0.3639], ["N", 0.0, 0.8333, 0.3639], ["N", 1.0, 0.3333, 0.3639], ["H", 0.3333, 1.0, 0.3421], ["H", 0.1667, 0.1667, 0.3421], ["H", 0.3333, 0.5, 0.3421], ["H", 0.5, 0.8333, 0.3421], ["H", 0.6667, 0.6667, 0.3421], ["H", 0.6667, 0.1667, 0.3421], ["H", 0.8333, 0.5, 0.3421], ["H", 0.0, 0.8333, 0.3421], ["H", 1.0, 0.3333, 0.3421], ["Ga", 0.0011, 0.4996, 0.0009], ["Ga", 0.1663, 0.827, 0.9989], ["Ga", 0.0045, 0.9973, 0.0008], ["Ga", 0.166, 0.3284, 0.001], ["Ga", 0.3323, 0.6624, 0.0011], ["Ga", 0.3341, 0.1657, 0.9979], ["Ga", 0.4979, 0.4967, 0.0014], ["Ga", 0.666, 0.8256, 0.0021], ["Ga", 0.5007, 0.9975, 0.0003], ["Ga", 0.6711, 0.3331, 0.9978], ["Ga", 0.8363, 0.6672, 0.0004], ["Ga", 0.8332, 0.1599, 0.0021], ["N", 0.1678, 0.6644, 0.0145], ["N", 0.3335, 0.9975, 0.012], ["N", 0.1703, 0.1643, 0.0146], ["N", 0.3312, 0.4965, 0.0145], ["N", 0.4994, 0.8308, 0.014], ["N", 0.5023, 0.3303, 0.0127], ["N", 0.6665, 0.6611, 0.0145], ["N", 0.8344, 0.9934, 0.0142], ["N", 0.6663, 0.1647, 0.0135], ["N", 0.8336, 0.4989, 0.0135], ["N", 0.0046, 0.831, 0.0143], ["N", 0.9983, 0.3298, 0.0138], ["Ga", 0.1668, 0.6669, 0.0557], ["Ga", 0.3328, 0.9998, 0.0546], ["Ga", 0.1677, 0.1663, 0.0556], ["Ga", 0.3329, 0.4995, 0.0559], ["Ga", 0.4996, 0.8332, 0.0558], ["Ga", 0.5003, 0.3322, 0.0548], ["Ga", 0.667, 0.6657, 0.0559], ["Ga", 0.8341, 0.9991, 0.0559], ["Ga", 0.6663, 0.167, 0.0553], ["Ga", 0.833, 0.4998, 0.0552], ["Ga", 0.001, 0.833, 0.0555], ["Ga", 0.0002, 0.3333, 0.0556], ["N", 0.0, 0.5, 0.0692], ["N", 0.1667, 0.8333, 0.0692], ["N", 0.0, 0.0, 0.0692], ["N", 0.1667, 0.3333, 0.0692], ["N", 0.3333, 0.6667, 0.0692], ["N", 0.3333, 0.1667, 0.0692], ["N", 0.5, 0.5, 0.0692], ["N", 0.6667, 0.8333, 0.0692], ["N", 0.5, 0.0, 0.0692], ["N", 0.6667, 0.3333, 0.0692], ["N", 0.8333, 0.6667, 0.0692], ["N", 0.8333, 0.1667, 0.0692], ["Ga", 0.0, 0.5, 0.111], ["Ga", 0.1667, 0.8333, 0.111], ["Ga", 0.0, 0.0, 0.111], ["Ga", 0.1667, 0.3333, 0.111], ["Ga", 0.3333, 0.6667, 0.111], ["Ga", 0.3333, 0.1667, 0.111], ["Ga", 0.5, 0.5, 0.111], ["Ga", 0.6667, 0.8333, 0.111], ["Ga", 0.5, 0.0, 0.111], ["Ga", 0.6667, 0.3333, 0.111], ["Ga", 0.8333, 0.6667, 0.111], ["Ga", 0.8333, 0.1667, 0.111], ["N", 0.1667, 0.6667, 0.1247], ["N", 0.3333, 1.0, 0.1247], ["N", 0.1667, 0.1667, 0.1247], ["N", 0.3333, 0.5, 0.1247], ["N", 0.5, 0.8333, 0.1247], ["N", 0.5, 0.3333, 0.1247], ["N", 0.6667, 0.6667, 0.1247], ["N", 0.8333, 1.0, 0.1247], ["N", 0.6667, 0.1667, 0.1247], ["N", 0.8333, 0.5, 0.1247], ["N", 0.0, 0.8333, 0.1247], ["N", 1.0, 0.3333, 0.1247], ["Ga", 0.1667, 0.6667, 0.1665], ["Ga", 0.3333, 1.0, 0.1665], ["Ga", 0.1667, 0.1667, 0.1665], ["Ga", 0.3333, 0.5, 0.1665], ["Ga", 0.5, 0.8333, 0.1665], ["Ga", 0.5, 0.3333, 0.1665], ["Ga", 0.6667, 0.6667, 0.1665], ["Ga", 0.8333, 1.0, 0.1665], ["Ga", 0.6667, 0.1667, 0.1665], ["Ga", 0.8333, 0.5, 0.1665], ["Ga", 0.0, 0.8333, 0.1665], ["Ga", 1.0, 0.3333, 0.1665], ["N", 0.0, 0.5, 0.1802], ["N", 0.1667, 0.8333, 0.1802], ["N", 0.0, 0.0, 0.1802], ["N", 0.1667, 0.3333, 0.1802], ["N", 0.3333, 0.6667, 0.1802], ["N", 0.3333, 0.1667, 0.1802], ["N", 0.5, 0.5, 0.1802], ["N", 0.6667, 0.8333, 0.1802], ["N", 0.5, 0.0, 0.1802], ["N", 0.6667, 0.3333, 0.1802], ["N", 0.8333, 0.6667, 0.1802], ["N", 0.8333, 0.1667, 0.1802], ["Ga", 0.0, 0.5, 0.222], ["Ga", 0.1667, 0.8333, 0.222], ["Ga", 0.0, 0.0, 0.222], ["Ga", 0.1667, 0.3333, 0.222], ["Ga", 0.3333, 0.6667, 0.222], ["Ga", 0.3333, 0.1667, 0.222], ["Ga", 0.5, 0.5, 0.222], ["Ga", 0.6667, 0.8333, 0.222], ["Ga", 0.5, 0.0, 0.222], ["Ga", 0.6667, 0.3333, 0.222], ["Ga", 0.8333, 0.6667, 0.222], ["Ga", 0.8333, 0.1667, 0.222], ["N", 0.1667, 0.6667, 0.2357], ["N", 0.3333, 1.0, 0.2357], ["N", 0.1667, 0.1667, 0.2357], ["N", 0.3333, 0.5, 0.2357], ["N", 0.5, 0.8333, 0.2357], ["N", 0.5, 0.3333, 0.2357], ["N", 0.6667, 0.6667, 0.2357], ["N", 0.8333, 1.0, 0.2357], ["N", 0.6667, 0.1667, 0.2357], ["N", 0.8333, 0.5, 0.2357], ["N", 0.0, 0.8333, 0.2357], ["N", 1.0, 0.3333, 0.2357], ["H", 0.3333, 1.0, 0.2575], ["H", 0.1667, 0.1667, 0.2575], ["H", 0.3333, 0.5, 0.2575], ["H", 0.5, 0.8333, 0.2575], ["H", 0.6667, 0.6667, 0.2575], ["H", 0.6667, 0.1667, 0.2575], ["H", 0.8333, 0.5, 0.2575], ["H", 0.0, 0.8333, 0.2575], ["H", 1.0, 0.3333, 0.2575], ["Nb", 0.2622, 0.7489, 0.8182], ["O", 0.8484, 0.1869, 0.6382], ["O", 0.1292, 0.8015, 0.6963], ["O", 0.9658, 0.9827, 0.6424], ["O", 0.5622, 0.3085, 0.6932], ["Nb", 0.4175, 0.5159, 0.8162], ["Tb", 0.8641, 0.3274, 0.9333], ["O", 0.5555, 0.2164, 0.7855], ["O", 0.3038, 0.3009, 0.9118], ["O", 0.3465, 0.2696, 0.747], ["O", 0.3427, 0.4997, 0.8528], ["O", 0.0179, 0.4182, 0.8529], ["Tb", 0.4383, 0.7582, 0.8721], ["O", 0.5113, 0.9901, 0.9587], ["O", 0.6068, 0.5796, 0.8176], ["O", 0.1307, 0.6216, 0.7947], ["Tb", 0.0012, 0.4439, 0.7658], ["O", 0.4174, 0.7199, 0.8213], ["O", 0.579, 0.2617, 0.8483], ["O", 0.8, 0.2744, 0.747], ["O", 0.1267, 0.119, 0.7804], ["O", 0.5622, 0.003, 0.7533], ["O", 0.348, 0.168, 0.6398], ["O", 0.7308, 0.0993, 0.9101], ["O", 0.7717, 0.1524, 0.8537], ["Nb", 0.0067, 0.3575, 0.6535], ["O", 0.3047, 0.9321, 0.8127], ["O", 0.5917, 0.5705, 0.9121], ["O", 0.8096, 0.1288, 0.9627], ["O", 0.8293, 0.3487, 0.8028], ["O", 0.6699, 0.8063, 0.858], ["Nb", 0.9592, 0.8318, 0.9327], ["Tb", 0.8978, 0.9804, 0.775], ["Tb", 0.494, 0.6597, 0.6671], ["O", 0.5631, 0.823, 0.9139], ["Nb", 0.6214, 0.1732, 0.8762], ["O", 0.0815, 0.3342, 0.7986], ["Tb", 0.527, 0.356, 0.9317], ["O", 0.0238, 0.1909, 0.9102], ["O", 0.8414, 0.886, 0.9174], ["Nb", 0.1815, 0.6452, 0.9363], ["O", 0.6947, 0.0596, 0.6973], ["Nb", 0.5073, 0.3778, 0.7254], ["O", 0.2888, 0.7877, 0.9111], ["O", 0.8395, 0.6611, 0.635], ["Nb", 0.9333, 0.2618, 0.8299], ["O", 0.0159, 0.5084, 0.9617], ["O", 0.9895, 0.7004, 0.9121], ["Nb", 0.6919, 0.1643, 0.7748], ["Nb", 0.5982, 0.913, 0.7209], ["Nb", 0.482, 0.1552, 0.6603], ["O", 0.0231, 0.1826, 0.8498], ["Nb", 0.1534, 0.1741, 0.9343], ["O", 0.6538, 0.3088, 0.6393], ["Tb", 0.1732, 0.3813, 0.8831], ["O", 0.9372, 0.8815, 0.8613], ["O", 0.1632, 0.3515, 0.6396], ["O", 0.513, 0.5264, 0.7058], ["O", 0.8483, 0.8216, 0.8043], ["Nb", 0.5012, 0.6367, 0.9327], ["O", 0.6477, 0.4839, 0.7498], ["Tb", 0.8531, 0.0151, 0.8789], ["O", 0.3422, 0.5761, 0.9092], ["Tb", 0.32, 0.0948, 0.7856], ["O", 0.6841, 0.8157, 0.694], ["Tb", 0.7872, 0.9915, 0.6622], ["O", 0.0345, 0.001, 0.9622], ["O", 0.9501, 0.8623, 0.7407], ["O", 0.7827, 0.361, 0.8939], ["O", 0.2032, 0.7031, 0.8559], ["O", 0.5284, 0.5141, 0.641], ["Tb", 0.3053, 0.8254, 0.6688], ["O", 0.3441, 0.1719, 0.958], ["O", 0.8184, 0.5878, 0.8452], ["O", 0.639, 0.8258, 0.6374], ["O", 0.0007, 0.3585, 0.6905], ["O", 0.6897, 0.3412, 0.9585], ["O", 0.1772, 0.8066, 0.9591], ["O", 0.5064, 0.1749, 0.908], ["O", 0.2319, 0.9207, 0.7548], ["O", 0.348, 0.5141, 0.7783], ["Tb", 0.9661, 0.5679, 0.8748], ["O", 0.9917, 0.5065, 0.6382], ["Nb", 0.6582, 0.9757, 0.9414], ["O", 0.3688, 0.3288, 0.808], ["O", 0.5032, 0.9816, 0.8715], ["Tb", 0.6979, 0.5003, 0.6628], ["O", 0.4321, 0.7809, 0.7017], ["O", 0.3231, 0.6485, 0.961], ["O", 0.6376, 0.8095, 0.9625], ["O", 0.0723, 0.4912, 0.9097], ["O", 0.4876, 0.0064, 0.6395], ["Nb", 0.0791, 0.7992, 0.7346], ["Tb", 0.6647, 0.4077, 0.8144], ["O", 0.335, 0.6758, 0.6417], ["Tb", 0.3305, 0.9905, 0.928], ["O", 0.1661, 0.8386, 0.6378], ["Nb", 0.208, 0.317, 0.7717], ["O", 0.8533, 0.7115, 0.9625], ["O", 0.8072, 0.1036, 0.7949], ["O", 0.1535, 0.2944, 0.9627], ["O", 0.142, 0.9981, 0.9171], ["O", 0.3923, 0.0347, 0.6892], ["O", 0.7042, 0.8685, 0.7479], ["Nb", 0.7927, 0.7509, 0.8408], ["O", 0.8316, 0.6601, 0.693], ["Tb", 0.7328, 0.7011, 0.7274], ["Tb", 0.9906, 0.8147, 0.6624], ["O", 0.1138, 0.3416, 0.7434], ["O", 0.4851, 0.5021, 0.9621], ["O", 0.9938, 0.6189, 0.7464]]}, "structure_after_r2scan": {"lattice_angstrom": [[9.567, 5.524, 0.0], [-9.567, 5.524, 0.0], [0.0, 0.0, 46.79]], "sites_fractional": [["Ga", 0.9997, 0.5046, 0.6005], ["Ga", 0.1661, 0.8344, 0.599], ["Ga", 0.9961, 0.9999, 0.6022], ["Ga", 0.1722, 0.3364, 0.5981], ["Ga", 0.3328, 0.6684, 0.602], ["Ga", 0.3333, 0.1675, 0.5998], ["Ga", 0.5039, 0.5038, 0.6013], ["Ga", 0.6654, 0.8351, 0.6001], ["Ga", 0.4979, 0.9989, 0.5998], ["Ga", 0.6661, 0.331, 0.6002], ["Ga", 0.8326, 0.6664, 0.5973], ["Ga", 0.8325, 0.1667, 0.5958], ["N", 0.1669, 0.6669, 0.5864], ["N", 0.3335, 0.0019, 0.5858], ["N", 0.1652, 0.1647, 0.5869], ["N", 0.338, 0.5047, 0.5867], ["N", 0.4978, 0.8339, 0.5863], ["N", 0.5006, 0.3354, 0.5867], ["N", 0.6664, 0.6696, 0.5857], ["N", 0.8333, 0.9996, 0.5855], ["N", 0.6637, 0.1652, 0.5857], ["N", 0.8317, 0.4962, 0.5857], ["N", 0.0002, 0.837, 0.5859], ["N", 0.0027, 0.3374, 0.5857], ["Ga", 0.1671, 0.6665, 0.5446], ["Ga", 0.3335, 0.0004, 0.5443], ["Ga", 0.166, 0.1654, 0.5447], ["Ga", 0.335, 0.5018, 0.5447], ["Ga", 0.4995, 0.8332, 0.5447], ["Ga", 0.5002, 0.3342, 0.5448], ["Ga", 0.666, 0.6671, 0.5443], ["Ga", 0.8335, 0.9987, 0.5441], ["Ga", 0.6653, 0.1664, 0.5439], ["Ga", 0.8333, 0.4989, 0.5441], ["Ga", 0.0004, 0.8347, 0.5444], ["Ga", 0.001, 0.3351, 0.544], ["N", 0.0, 0.5, 0.5305], ["N", 0.1667, 0.8333, 0.5305], ["N", 0.0, 0.0, 0.5305], ["N", 0.1667, 0.3333, 0.5305], ["N", 0.3333, 0.6667, 0.5305], ["N", 0.3333, 0.1667, 0.5305], ["N", 0.5, 0.5, 0.5305], ["N", 0.6667, 0.8333, 0.5305], ["N", 0.5, 0.0, 0.5305], ["N", 0.6667, 0.3333, 0.5305], ["N", 0.8333, 0.6667, 0.5305], ["N", 0.8333, 0.1667, 0.5305], ["Ga", 0.0, 0.5, 0.4886], ["Ga", 0.1667, 0.8333, 0.4886], ["Ga", 0.0, 0.0, 0.4886], ["Ga", 0.1667, 0.3333, 0.4886], ["Ga", 0.3333, 0.6667, 0.4886], ["Ga", 0.3333, 0.1667, 0.4886], ["Ga", 0.5, 0.5, 0.4886], ["Ga", 0.6667, 0.8333, 0.4886], ["Ga", 0.5, 0.0, 0.4886], ["Ga", 0.6667, 0.3333, 0.4886], ["Ga", 0.8333, 0.6667, 0.4886], ["Ga", 0.8333, 0.1667, 0.4886], ["N", 0.1667, 0.6667, 0.475], ["N", 0.3333, 1.0, 0.475], ["N", 0.1667, 0.1667, 0.475], ["N", 0.3333, 0.5, 0.475], ["N", 0.5, 0.8333, 0.475], ["N", 0.5, 0.3333, 0.475], ["N", 0.6667, 0.6667, 0.475], ["N", 0.8333, 1.0, 0.475], ["N", 0.6667, 0.1667, 0.475], ["N", 0.8333, 0.5, 0.475], ["N", 0.0, 0.8333, 0.475], ["N", 1.0, 0.3333, 0.475], ["Ga", 0.1667, 0.6667, 0.4331], ["Ga", 0.3333, 1.0, 0.4331], ["Ga", 0.1667, 0.1667, 0.4331], ["Ga", 0.3333, 0.5, 0.4331], ["Ga", 0.5, 0.8333, 0.4331], ["Ga", 0.5, 0.3333, 0.4331], ["Ga", 0.6667, 0.6667, 0.4331], ["Ga", 0.8333, 1.0, 0.4331], ["Ga", 0.6667, 0.1667, 0.4331], ["Ga", 0.8333, 0.5, 0.4331], ["Ga", 0.0, 0.8333, 0.4331], ["Ga", 1.0, 0.3333, 0.4331], ["N", 0.0, 0.5, 0.4195], ["N", 0.1667, 0.8333, 0.4195], ["N", 0.0, 0.0, 0.4195], ["N", 0.1667, 0.3333, 0.4195], ["N", 0.3333, 0.6667, 0.4195], ["N", 0.3333, 0.1667, 0.4195], ["N", 0.5, 0.5, 0.4195], ["N", 0.6667, 0.8333, 0.4195], ["N", 0.5, 0.0, 0.4195], ["N", 0.6667, 0.3333, 0.4195], ["N", 0.8333, 0.6667, 0.4195], ["N", 0.8333, 0.1667, 0.4195], ["Ga", 0.0, 0.5, 0.3776], ["Ga", 0.1667, 0.8333, 0.3776], ["Ga", 0.0, 0.0, 0.3776], ["Ga", 0.1667, 0.3333, 0.3776], ["Ga", 0.3333, 0.6667, 0.3776], ["Ga", 0.3333, 0.1667, 0.3776], ["Ga", 0.5, 0.5, 0.3776], ["Ga", 0.6667, 0.8333, 0.3776], ["Ga", 0.5, 0.0, 0.3776], ["Ga", 0.6667, 0.3333, 0.3776], ["Ga", 0.8333, 0.6667, 0.3776], ["Ga", 0.8333, 0.1667, 0.3776], ["N", 0.1667, 0.6667, 0.3639], ["N", 0.3333, 1.0, 0.3639], ["N", 0.1667, 0.1667, 0.3639], ["N", 0.3333, 0.5, 0.3639], ["N", 0.5, 0.8333, 0.3639], ["N", 0.5, 0.3333, 0.3639], ["N", 0.6667, 0.6667, 0.3639], ["N", 0.8333, 1.0, 0.3639], ["N", 0.6667, 0.1667, 0.3639], ["N", 0.8333, 0.5, 0.3639], ["N", 0.0, 0.8333, 0.3639], ["N", 1.0, 0.3333, 0.3639], ["H", 0.3333, 1.0, 0.3421], ["H", 0.1667, 0.1667, 0.3421], ["H", 0.3333, 0.5, 0.3421], ["H", 0.5, 0.8333, 0.3421], ["H", 0.6667, 0.6667, 0.3421], ["H", 0.6667, 0.1667, 0.3421], ["H", 0.8333, 0.5, 0.3421], ["H", 0.0, 0.8333, 0.3421], ["H", 1.0, 0.3333, 0.3421], ["Ga", 0.0017, 0.5014, 0.0003], ["Ga", 0.1668, 0.8274, 0.9986], ["Ga", 0.0035, 0.0001, 0.0007], ["Ga", 0.1655, 0.3306, 0.0009], ["Ga", 0.3326, 0.6648, 0.0018], ["Ga", 0.3328, 0.1679, 0.9975], ["Ga", 0.4974, 0.4987, 0.0012], ["Ga", 0.6636, 0.8267, 0.0015], ["Ga", 0.5015, 0.9996, 0.9991], ["Ga", 0.6696, 0.3359, 0.9975], ["Ga", 0.8359, 0.6718, 0.9996], ["Ga", 0.8321, 0.162, 0.0011], ["N", 0.1672, 0.6652, 0.0146], ["N", 0.3337, 0.9995, 0.0115], ["N", 0.1697, 0.1665, 0.0143], ["N", 0.3311, 0.4979, 0.0145], ["N", 0.4992, 0.8336, 0.0141], ["N", 0.5011, 0.332, 0.0125], ["N", 0.6661, 0.6633, 0.0143], ["N", 0.8325, 0.995, 0.0137], ["N", 0.6662, 0.1675, 0.013], ["N", 0.8344, 0.5029, 0.0127], ["N", 0.0052, 0.8338, 0.0138], ["N", 0.9976, 0.3312, 0.0135], ["Ga", 0.1665, 0.6668, 0.0558], ["Ga", 0.3331, 0.0001, 0.0543], ["Ga", 0.1678, 0.1667, 0.0555], ["Ga", 0.3329, 0.4995, 0.0559], ["Ga", 0.4998, 0.834, 0.0557], ["Ga", 0.5001, 0.3324, 0.0546], ["Ga", 0.6669, 0.6661, 0.0558], ["Ga", 0.8336, 0.9994, 0.0556], ["Ga", 0.6661, 0.1671, 0.055], ["Ga", 0.833, 0.5003, 0.0548], ["Ga", 0.0011, 0.8333, 0.0553], ["Ga", 0.9999, 0.3333, 0.0554], ["N", 0.0, 0.5, 0.0692], ["N", 0.1667, 0.8333, 0.0692], ["N", 0.0, 0.0, 0.0692], ["N", 0.1667, 0.3333, 0.0692], ["N", 0.3333, 0.6667, 0.0692], ["N", 0.3333, 0.1667, 0.0692], ["N", 0.5, 0.5, 0.0692], ["N", 0.6667, 0.8333, 0.0692], ["N", 0.5, 0.0, 0.0692], ["N", 0.6667, 0.3333, 0.0692], ["N", 0.8333, 0.6667, 0.0692], ["N", 0.8333, 0.1667, 0.0692], ["Ga", 0.0, 0.5, 0.111], ["Ga", 0.1667, 0.8333, 0.111], ["Ga", 0.0, 0.0, 0.111], ["Ga", 0.1667, 0.3333, 0.111], ["Ga", 0.3333, 0.6667, 0.111], ["Ga", 0.3333, 0.1667, 0.111], ["Ga", 0.5, 0.5, 0.111], ["Ga", 0.6667, 0.8333, 0.111], ["Ga", 0.5, 0.0, 0.111], ["Ga", 0.6667, 0.3333, 0.111], ["Ga", 0.8333, 0.6667, 0.111], ["Ga", 0.8333, 0.1667, 0.111], ["N", 0.1667, 0.6667, 0.1247], ["N", 0.3333, 1.0, 0.1247], ["N", 0.1667, 0.1667, 0.1247], ["N", 0.3333, 0.5, 0.1247], ["N", 0.5, 0.8333, 0.1247], ["N", 0.5, 0.3333, 0.1247], ["N", 0.6667, 0.6667, 0.1247], ["N", 0.8333, 1.0, 0.1247], ["N", 0.6667, 0.1667, 0.1247], ["N", 0.8333, 0.5, 0.1247], ["N", 0.0, 0.8333, 0.1247], ["N", 1.0, 0.3333, 0.1247], ["Ga", 0.1667, 0.6667, 0.1665], ["Ga", 0.3333, 1.0, 0.1665], ["Ga", 0.1667, 0.1667, 0.1665], ["Ga", 0.3333, 0.5, 0.1665], ["Ga", 0.5, 0.8333, 0.1665], ["Ga", 0.5, 0.3333, 0.1665], ["Ga", 0.6667, 0.6667, 0.1665], ["Ga", 0.8333, 1.0, 0.1665], ["Ga", 0.6667, 0.1667, 0.1665], ["Ga", 0.8333, 0.5, 0.1665], ["Ga", 0.0, 0.8333, 0.1665], ["Ga", 1.0, 0.3333, 0.1665], ["N", 0.0, 0.5, 0.1802], ["N", 0.1667, 0.8333, 0.1802], ["N", 0.0, 0.0, 0.1802], ["N", 0.1667, 0.3333, 0.1802], ["N", 0.3333, 0.6667, 0.1802], ["N", 0.3333, 0.1667, 0.1802], ["N", 0.5, 0.5, 0.1802], ["N", 0.6667, 0.8333, 0.1802], ["N", 0.5, 0.0, 0.1802], ["N", 0.6667, 0.3333, 0.1802], ["N", 0.8333, 0.6667, 0.1802], ["N", 0.8333, 0.1667, 0.1802], ["Ga", 0.0, 0.5, 0.222], ["Ga", 0.1667, 0.8333, 0.222], ["Ga", 0.0, 0.0, 0.222], ["Ga", 0.1667, 0.3333, 0.222], ["Ga", 0.3333, 0.6667, 0.222], ["Ga", 0.3333, 0.1667, 0.222], ["Ga", 0.5, 0.5, 0.222], ["Ga", 0.6667, 0.8333, 0.222], ["Ga", 0.5, 0.0, 0.222], ["Ga", 0.6667, 0.3333, 0.222], ["Ga", 0.8333, 0.6667, 0.222], ["Ga", 0.8333, 0.1667, 0.222], ["N", 0.1667, 0.6667, 0.2357], ["N", 0.3333, 1.0, 0.2357], ["N", 0.1667, 0.1667, 0.2357], ["N", 0.3333, 0.5, 0.2357], ["N", 0.5, 0.8333, 0.2357], ["N", 0.5, 0.3333, 0.2357], ["N", 0.6667, 0.6667, 0.2357], ["N", 0.8333, 1.0, 0.2357], ["N", 0.6667, 0.1667, 0.2357], ["N", 0.8333, 0.5, 0.2357], ["N", 0.0, 0.8333, 0.2357], ["N", 1.0, 0.3333, 0.2357], ["H", 0.3333, 1.0, 0.2575], ["H", 0.1667, 0.1667, 0.2575], ["H", 0.3333, 0.5, 0.2575], ["H", 0.5, 0.8333, 0.2575], ["H", 0.6667, 0.6667, 0.2575], ["H", 0.6667, 0.1667, 0.2575], ["H", 0.8333, 0.5, 0.2575], ["H", 0.0, 0.8333, 0.2575], ["H", 1.0, 0.3333, 0.2575], ["Nb", 0.2469, 0.7807, 0.8184], ["O", 0.8473, 0.1764, 0.6355], ["O", 0.1293, 0.8152, 0.6984], ["O", 0.9699, 0.9853, 0.6419], ["O", 0.5482, 0.3082, 0.695], ["Nb", 0.4064, 0.5465, 0.816], ["Tb", 0.8504, 0.3324, 0.9323], ["O", 0.5287, 0.2304, 0.7828], ["O", 0.2974, 0.3065, 0.9108], ["O", 0.3258, 0.3123, 0.7445], ["O", 0.3345, 0.5268, 0.8533], ["O", 0.002, 0.4372, 0.8511], ["Tb", 0.4203, 0.7671, 0.8722], ["O", 0.5137, 0.9925, 0.9581], ["O", 0.596, 0.6183, 0.8155], ["O", 0.1211, 0.6653, 0.7923], ["Tb", 0.9693, 0.4847, 0.7666], ["O", 0.3975, 0.742, 0.8208], ["O", 0.5606, 0.2721, 0.8468], ["O", 0.7773, 0.3013, 0.7455], ["O", 0.1091, 0.1639, 0.7774], ["O", 0.5602, 0.0174, 0.753], ["O", 0.3477, 0.1685, 0.6399], ["O", 0.7136, 0.1056, 0.9086], ["O", 0.7592, 0.1726, 0.8523], ["Nb", 0.008, 0.33, 0.6523], ["O", 0.2845, 0.9635, 0.8149], ["O", 0.5682, 0.5768, 0.9105], ["O", 0.8075, 0.1346, 0.9616], ["O", 0.8041, 0.3712, 0.8018], ["O", 0.6592, 0.8294, 0.8566], ["Nb", 0.9341, 0.8493, 0.9317], ["Tb", 0.8814, 0.0054, 0.7738], ["Tb", 0.5064, 0.6774, 0.6669], ["O", 0.5401, 0.823, 0.914], ["Nb", 0.6024, 0.1816, 0.8744], ["O", 0.0601, 0.3696, 0.7957], ["Tb", 0.5231, 0.3639, 0.9298], ["O", 0.0173, 0.2056, 0.9092], ["O", 0.817, 0.9188, 0.9195], ["Nb", 0.1833, 0.6416, 0.9359], ["O", 0.6748, 0.0581, 0.6978], ["Nb", 0.4983, 0.3881, 0.7263], ["O", 0.2679, 0.7869, 0.9096], ["O", 0.8384, 0.6508, 0.6356], ["Nb", 0.9175, 0.2831, 0.8276], ["O", 0.0175, 0.5085, 0.961], ["O", 0.9467, 0.7209, 0.9087], ["Nb", 0.672, 0.186, 0.7732], ["Nb", 0.5863, 0.9111, 0.7217], ["Nb", 0.4805, 0.157, 0.6613], ["O", 0.0104, 0.2041, 0.8468], ["Nb", 0.1479, 0.1854, 0.9333], ["O", 0.6521, 0.3115, 0.6403], ["Tb", 0.1545, 0.3955, 0.8817], ["O", 0.9233, 0.8992, 0.8619], ["O", 0.1675, 0.3387, 0.6377], ["O", 0.5297, 0.5398, 0.7044], ["O", 0.8524, 0.8521, 0.8038], ["Nb", 0.4863, 0.6413, 0.9343], ["O", 0.6318, 0.49, 0.7529], ["Tb", 0.8406, 0.0367, 0.877], ["O", 0.3124, 0.5761, 0.9121], ["Tb", 0.2968, 0.1307, 0.7893], ["O", 0.6842, 0.8267, 0.6968], ["Tb", 0.8089, 0.0108, 0.6682], ["O", 0.0248, 0.0122, 0.9619], ["O", 0.9534, 0.9145, 0.7338], ["O", 0.76, 0.3725, 0.8939], ["O", 0.1774, 0.7203, 0.8547], ["O", 0.5272, 0.5225, 0.6405], ["Tb", 0.3038, 0.8279, 0.6695], ["O", 0.3372, 0.1758, 0.9574], ["O", 0.7951, 0.6046, 0.8438], ["O", 0.6588, 0.8467, 0.6391], ["O", 0.9739, 0.2488, 0.6865], ["O", 0.6837, 0.3478, 0.958], ["O", 0.1787, 0.8016, 0.9593], ["O", 0.4872, 0.1749, 0.9066], ["O", 0.2206, 0.9649, 0.7563], ["O", 0.3317, 0.5388, 0.7782], ["Tb", 0.9428, 0.582, 0.8742], ["O", 0.9978, 0.4898, 0.641], ["Nb", 0.6624, 0.9785, 0.9395], ["O", 0.3777, 0.363, 0.8097], ["O", 0.4889, 0.9908, 0.8684], ["Tb", 0.6857, 0.5012, 0.6648], ["O", 0.4227, 0.7751, 0.7028], ["O", 0.3261, 0.6516, 0.962], ["O", 0.6266, 0.8068, 0.9622], ["O", 0.0529, 0.5019, 0.9079], ["O", 0.4838, 0.0082, 0.6398], ["Nb", 0.0746, 0.8416, 0.7348], ["Tb", 0.6316, 0.4256, 0.8128], ["O", 0.342, 0.6828, 0.6414], ["Tb", 0.3172, 0.9908, 0.9288], ["O", 0.1615, 0.8311, 0.6378], ["Nb", 0.1841, 0.3586, 0.7666], ["O", 0.8452, 0.7255, 0.962], ["O", 0.7945, 0.1309, 0.7932], ["O", 0.1568, 0.3067, 0.9622], ["O", 0.1264, 0.0028, 0.9172], ["O", 0.3907, 0.0352, 0.6899], ["O", 0.6862, 0.8647, 0.7502], ["Nb", 0.7824, 0.7735, 0.8395], ["O", 0.8282, 0.6691, 0.693], ["Tb", 0.7408, 0.7081, 0.7301], ["Tb", 0.9875, 0.8149, 0.6621], ["O", 0.0938, 0.401, 0.7404], ["O", 0.4853, 0.5065, 0.9619], ["O", 0.949, 0.6666, 0.7494]]}, "definitions": "The barrier for holes is the channel's valence edge less the insulator's, and that for electrons is the insulator's conduction edge less the channel's. By our own rule, the glass's valence edge passes over one filled level for every 20 anions, which in oxides usually puts it 0.2 to 0.7 eV under the highest, and with nitrogen can put it further. Its conduction edge passes over up to as many empty levels that are spread over fewer than ten atoms.", "run_times": ["r²SCAN and HSE06 on the channel's crystal in our DFT code (4 atoms): 11 s on 16 vCPUs (Intel Xeon).", "melt, quench and vibrations of the glass with PET-MAD, 6 runs (96 atoms): 1,509 to 1,720 s each on 4 vCPUs (AMD EPYC).", "r²SCAN relaxation of the glass in our DFT code, 6 runs (96 atoms): 305 to 923 s each on 16 vCPUs (Intel Xeon).", "levels of the glass in our DFT code, once with HSE06 and twice with dielectric-dependent PBE0, 6 runs (96 atoms): 294 to 570 s each on 16 vCPUs (Intel Xeon).", "melt and quench of the insulator on the channel with PET-MAD, 10 runs (279 atoms): 774 to 1,708 s each on 16 vCPUs (AMD EPYC).", "r²SCAN relaxation of the stack in our DFT code, 10 runs (369 atoms): 522 to 1,020 s each on 16 vCPUs (Intel Xeon)."]}